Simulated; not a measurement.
{"formula": "BaIrF6", "space_group": "R-3", "property": "relaxed structure and formation energy", "method": {"name": "r²SCAN", "program": "Our DFT code, and our DFT code for spin–orbit coupling, in r²SCAN's locally collinear form", "known_error": "On oxides and halides in our tests, it missed measured formation enthalpies by 0.07 eV per atom and volumes by 1% on average. Its competing phases and elements may have used one too. Put on one zero, their energies agreed within 0.13 meV per atom in nine of ten, but about one magnetic run in fifty ended in another state."}, "notes": ["A learned potential took the relaxation's first steps, and DFT finished it. No distortion of lower symmetry was looked for, except any that an order of spins or orbitals brings, so the crystal may be unstable against one.", "The values with spin–orbit coupling rest on a further run, with no atom moved and the spins started along c. All the others leave it out. In our tests on six compounds, our DFT code and VASP differed by 0.01 eV per atom on average in the coupling's effect on the formation energy.", "The hull is built from a list of measured and predicted phases of these elements, in the same method. Most of those were relaxed by a learned potential and then loosely by DFT, which in a few left the potential's cell as it was.", "In our tests the cohesive energies of 22 transition metals missed by 0.4 eV per atom on average, and a compound carries its elements' errors in proportion.", "The formation energy is relative to bcc Ba, fcc Ir and F₂ molecules.", "The magnetic orders were compared without spin–orbit coupling, which is strong on Ir, and can change which is lowest.", "r²SCAN can choose the wrong magnetic order, or give one to a crystal that really has none."], "caution": "Some of these results are doubtful; see the notes after them.", "structure": {"cell": {"a": 7.387, "c": 7.267}, "sites": [["Ba", "3a", 0, 0, 0], ["Ir", "3b", 0, 0, 0.5], ["F", "18f", 0.068, 0.2318, 0.6664]], "relaxed_in": "r²SCAN", "before_relaxation": {"source": "a measured one from the Crystallography Open Database", "space_group": "R-3", "cell": {"a": 7.397, "c": 7.283}, "sites": [["Ba", "3a", 0, 0, 0], ["Ir", "3b", 0, 0, 0.5], ["F", "18f", 0.0729, 0.2325, 0.664]]}}, "values": {"formation_energy_eV_per_atom": -2.726, "energy_above_hull_meV_per_atom": 0, "cohesive_energy_eV_per_atom": 4.53, "band_gap_eV": 0.58, "gap_is_direct": false, "least_direct_gap_eV": 0.63, "density_g_per_cm3": 6.43, "volume_Å3_per_atom": 14.31, "magnetic_order": "ferromagnetic", "kind_of_order_is_decided_in_this_method": false, "net_moment_μB_per_formula_unit": 1.0, "formation_energy_with_spin_orbit_eV_per_atom": -2.763, "band_gap_with_spin_orbit_eV": 0.78, "dimensions_of_bonding": 3, "is_polar": false, "nearest_neighbours_Å": {"Ir–F": 1.95, "Ba–F": 2.8}, "neighbours": {"Ba": "12 F (6 at 2.80 and 6 at 2.86 Å) [BaF₁₂ cuboctahedron]", "Ir": "6 F at 1.95 Å [IrF₆ octahedron, angles 85 to 95°]", "F": "1 Ir at 1.95 Å and 2 Ba at 2.80 and 2.86 Å"}, "shortest_distances_of_other_pairs_Å": {"Ba–Ir": 3.63}, "lowest_mixture_of_other_formulas": [{"formula": "Ba2IrF8", "space_group": "C2/m", "share_of_atoms": 0.688, "formation_energy_eV_per_atom": -3.074, "structure_is_from": "Alexandria"}, {"formula": "IrF3", "space_group": "R-3c", "share_of_atoms": 0.167, "formation_energy_eV_per_atom": -1.534, "structure_is_from": "the Materials Project"}, {"formula": "IrF6", "space_group": "Pnma", "share_of_atoms": 0.146, "formation_energy_eV_per_atom": -1.634, "structure_is_from": "the Materials Project"}], "energy_above_that_mixture_meV_per_atom": -118}, "measured": ["Measured at an unlisted temperature: a = 7.397 Å and c = 7.283 Å (Smolentsev et al., Acta Crystallographica C, 2007; COD 2016268). The relaxed volume is 0.5% smaller. In the measured cell, the relaxed fractional coordinates put every atom within 0.04 Å of its measured place.", "Measured: volume 14.38 Å³/atom (293 K, diffraction)."], "notes_on_the_results": {"notes": ["The lowest orders that were compared lie within 1 meV per magnetic atom of each other, so in this method the crystal would order only below about 10 K, if at all, unless other pairs of spins couple more strongly.", "Through its 12 F, Ba shares faces with 2 Ir, edges with 6 Ba, and corners with 6 Ir. Through its 6 F, Ir shares faces with 2 Ba, and corners with 6 Ba.", "Learned potentials relaxed some other structures of this formula and put them higher, and DFT didn't calculate them, so one may still be lower. The nearest is in space group R-3m, and is estimated to lie about 10 meV per atom higher.", "The relaxed crystal is itself among the listed phases, one from the Materials Project, and the Materials Project or the COD lists a sample in its space group.", "The magnetic order is undecided, since the lowest states are too close to rank with confidence.", "A distortion to a lower symmetry strains the crystal by up to 2.4% and shifts atoms by up to 0.02 Å, which is averaged out in the structure that is given. Before that averaging, Ir has 6 F (4 at 1.93 and 2 at 1.98 Å).", "The band gap is indirect, from the zone-boundary point k = (0.5, 0, 0.5) to the zone-boundary point k = (0.5, 0.5, 0). Both edges of the gap belong to the minority spin. The least direct gap within one spin lies at a point near k = (0.14, 0.62, 0.19). Here k is in the reciprocal axes of the conventional cell.", "Without a U, the gap in r²SCAN of a compound with moments on an open d shell can be several times too narrow.", "Spin–orbit coupling takes its largest spin moment from 0.52 to 0.06 μB.", "The two runs' gaps are 0.80 eV with the coupling and 0.60 eV without it, and the gap that is given adds that change to the ground state's own. The spins' common axis was held where it started, and another may be lower in energy.", "With spin–orbit coupling, Ir's spin density can point many ways within each atom, and r²SCAN has no unique form for that. The run with it takes the locally collinear form, which follows the spin's direction at each point. The gap and Ir's spin can depend strongly on that choice, and on the code. The projected form, which is our DFT code's default and takes only the spin along one axis, tends to give narrower gaps, and the multicollinear form wider ones. None is known to be the most accurate. We haven't tested this form's energies or densities of states against another code."]}, "run_times": {"relaxation_and_ground_state": ["Our DFT code, r²SCAN single point, 6 runs (8 atoms, spin-polarised): from 6 s (100 k-points) to 31 s (432 k-points, light settings) on 4 vCPUs (AMD EPYC), summing to 1.7 min.", "Our DFT code, r²SCAN single point, 4 runs (spin-polarised): from 11 s (8 atoms, 8×8×8 k-mesh, light settings) to 18 s (8 atoms, 896 k-points) on 16 vCPUs (AMD EPYC), summing to 56 s.", "Our DFT code, r²SCAN relaxation (8 atoms, 320 k-points, spin-polarised, 6 steps): 71 s on 16 vCPUs (AMD EPYC).", "Our DFT code, r²SCAN single point, 5 runs (8 atoms, light settings): from 6 s (250 k-points) to 20 s (160 k-points, spin-polarised) on 4 vCPUs (AMD EPYC), summing to 71 s.", "Our DFT code, r²SCAN single point, 13 runs (spin-polarised): from 9 s (16 atoms, 96 k-points, light settings) to 46 s (32 atoms, 128 k-points, light settings) on 16 vCPUs (AMD EPYC), summing to 4.4 min.", "Our DFT code, r²SCAN relaxation, 2 runs (spin-polarised): 31 s (8 atoms, 168 k-points, 11 steps) and 40 s (16 atoms, 100 k-points, 12 steps) on 16 vCPUs (AMD EPYC).", "Our DFT code, r²SCAN single point with band energies, 2 runs (8 atoms, 360 k-points, spin-polarised): 13 s (bands at 89 k-points) and 18 s (bands at 596 k-points) on 16 vCPUs (AMD EPYC).", "Our DFT code, r²SCAN single point with band energies (8 atoms, 120 k-points, bands at 18 k-points, spin-polarised): 75 s on 4 vCPUs (Intel Xeon).", "Our DFT code, r²SCAN+SOC single point with band energies (8 atoms, 120 k-points, bands at 18 k-points, with a search for the band edges over many further k-points): 2.9 min on 4 vCPUs (Intel Xeon).", "Together these used 2.7 vCPU-hours."]}}